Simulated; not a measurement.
{"formula": "RbIrTe2", "space_group": "R-3m", "property": "spin–orbit splittings at the band edges", "method": {"name": "r²SCAN with spin–orbit coupling", "program": "dft", "known_error": "In our tests on 11 semiconductors with no atom heavier than tellurium, r²SCAN's split-off energies were typically 5% under the measured ones (in Carrier and Wei, arXiv:cond-mat/0403409), while its gaps are usually too narrow, and its spin splittings have had only one test against measurement (Sakano et al., arXiv:1205.3005)."}, "notes": ["The bands, and so the gap, were made self-consistent with spin–orbit coupling, with no atom moved.", "The crystal has an inversion, which with time reversal keeps every level twofold, so no band's spins are split.", "Coordinates of k are in the reciprocal axes of the conventional cell.", "The remaining notes are on the crystal's structure and ground state.", "Without spin–orbit coupling, a narrow gap in r²SCAN+rVV10 of a compound of Sb, Te, Hg or Tl can be too wide as well as too narrow.", "With spin–orbit coupling a gap in r²SCAN+rVV10 is usually too narrow, so it needn't be nearer the real one than the gap without."], "structure": {"cell": {"a": 4.116, "c": 23.638}, "sites": [["Rb", "3a", 0, 0, 0], ["Ir", "3b", 0, 0, 0.5], ["Te", "6c", 0, 0, 0.2206]], "relaxed_in": "r²SCAN+rVV10", "starting_structure": "a calculated one from the Alexandria database"}, "values": {"r²SCAN_gap_without_the_coupling_eV": 1.12, "r²SCAN_gap_with_the_coupling_eV": 0.94, "valence_top_at": "near k = (0.13, 0.01, 0.74)", "conduction_bottom_at": "near k = (0.24, 0, 0.78)", "valence_spin_splitting_meV": 0, "valence_spin_splitting_coefficient_α_eV_Å": 0, "conduction_spin_splitting_meV": 0, "conduction_spin_splitting_coefficient_α_eV_Å": 0}, "ground_state": {"method": "r²SCAN+rVV10", "program": "dft", "energy_above_hull_meV_per_atom": 57, "magnetic_order": "none"}, "notes_on_the_results": {"notes": ["Without the coupling, neither edge is a threefold level that lies clear of the other bands, so no split-off energy is given."]}, "run_times": {"this_property": ["r²SCAN single point, 2 runs (4 atoms): 7 s (100 k-points) and 15 s (392 k-points) on 4 vCPUs (Intel Xeon).", "r²SCAN single point with band energies, 4 runs (4 atoms, 100 k-points): from 7 s (bands at 53 k-points) to 15 s (bands at 70 k-points) on 4 vCPUs (Intel Xeon), summing to 43 s.", "r²SCAN+SOC single point with band energies (4 atoms, 100 k-points, with a search for the band edges over many further k-points): 8 s on 16 vCPUs (Intel Xeon).", "Together these used 6.5 vCPU-minutes."]}}